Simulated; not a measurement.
{"material": "Rh(001) on TiN(001) (rock salt structure)", "family": "metal films on conducting carbides and nitrides", "design": {"metal": "Rh(001)", "substrate": "TiN(001)"}, "interface": "Rh(001) on TiN(001) (rock salt structure)", "metal_structure": "fcc", "model": "A clean film on a clean face, at 0 K. It is strained to a common cell with at least six of its atoms to a layer, and never to a smaller one or a multiple of that, even where the two lattices match, so it usually meets the face at many different sites. The work of adhesion is the work to part them, or twice the metal's surface energy if that is less. The contact angle follows from it by the Young–Dupré equation.", "method": "r²SCAN+rVV10 with PAW at 450 eV, in the DFT code. The learned potential PET-MAD searched for the face's reconstruction and the film's placing, and DFT relaxed the lowest that it found, with the ceramic's lower half held and the film's outer layers rigid. There is no dipole correction. Each material's crystal and surface energy, and an insulator's band edges, were calculated once beforehand, and aren't among this design's timed runs.", "check_against_measurements": {"summary": "The work of adhesion was compared with published wetting, mostly read at second hand (Samsonov 1980, Xiao 1996, Nicholas 1998, Frage 2002, and others). Nearly all is of liquid drops, whose works were divided by 0.78, the median ratio of the liquids' measured tensions to the calculated surface energies. Only six pairs on these crystals were scored, too few for a verdict. Changes between Ag, Cu, Co and Ni on TiN were 0.89 J/m² off, against 1.68 for predicting none. The one change of substrate was 2.7 J/m² off, against a single doubtful angle for Co on ZrN, so the least change is supported only for a change of metal. On TiN and TiC, Ag, Cu, Co and Sn came out 0.5 to 1.2 J/m² too high. Pairs that reacted in the laboratory or were disputed were left out, though some are allowed here, such as Co on TiC. The angle was not scored, and the height is unchecked. Those six are all on the rock salt structure. Two that were found later, Cu on Mo₂C and Ag on Ti₂SnC, were missed by 0.1 and 0.2 J/m². The second was calculated to wet fully, so its value is just twice silver's surface energy. The other structures are unchecked, as are films of Sb, Bi and compounds.", "properties": {"work of adhesion": {"bar": "missed, with an error in a change of 1.30 J/m² where at most 0.45 was allowed, on 4 independent changes where 8 were needed", "least_change_taken_as_resolved": "1.5 J/m²"}}}, "work_of_adhesion_J_per_m2": 3.36, "work_to_part_J_per_m2": 3.36, "work_to_part_before_sides_relax_J_per_m2": 4.95, "work_to_part_by_PET_MAD_J_per_m2": 2.1, "given_back_as_sides_relax_J_per_m2": {"film": 0.34, "ceramic": 1.25}, "contact_angle_degrees": 85, "metal_surface_energy_J_per_m2": 3.08, "ceramic_surface_energy_mean_of_both_faces_J_per_m2": 1.86, "first_layer_above_highest_ceramic_atom_angstrom": 2.02, "first_layer_to_nearest_ceramic_atom": {"Rh–Ti": {"least_angstrom": 2.43, "mean_angstrom": 2.54, "film_atoms": 13, "film_atoms_near_the_least": 13, "near_means_within_angstrom": 0.35}, "Rh–N": {"least_angstrom": 2.11, "mean_angstrom": 2.69, "film_atoms": 13, "film_atoms_near_the_least": 4, "near_means_within_angstrom": 0.35}}, "in_the_top_angstrom_of_a_cell_of_the_bare_face": "1 N and 1 Ti", "area_angstrom2": 89.3, "film_principal_strains": [-0.0218, -0.0218], "angle_as_laid_between_film_shortest_in_plane_bond_and_face_shortest_repeat_degrees": 37.9, "k_mesh": [3, 3, 1], "structure_relaxed_by_PET_MAD": {"cell_angstrom": [[2.988, 8.963, 0.0], [-8.963, 2.988, 0.0], [0.0, 0.0, 25.555]], "elements": ["Ti", "Ti", "Ti", "Ti", "Ti", "Ti", "Ti", "Ti", "Ti", "Ti", "N", "N", "N", "N", "N", "N", "N", "N", "N", "N", "Ti", "Ti", "Ti", "Ti", "Ti", "Ti", "Ti", "Ti", "Ti", "Ti", "N", "N", "N", "N", "N", "N", "N", "N", "N", "N", "Ti", "Ti", "Ti", "Ti", "Ti", "Ti", "Ti", "Ti", "Ti", "Ti", "N", "N", "N", "N", "N", "N", "N", "N", "N", "N", "Ti", "Ti", "Ti", "Ti", "Ti", "Ti", "Ti", "Ti", "Ti", "Ti", "N", "N", "N", "N", "N", "N", "N", "N", "N", "N", "Rh", "Rh", "Rh", "Rh", "Rh", "Rh", "Rh", "Rh", "Rh", "Rh", "Rh", "Rh", "Rh", "Rh", "Rh", "Rh", "Rh", "Rh", "Rh", "Rh", "Rh", "Rh", "Rh", "Rh", "Rh", "Rh", "Rh", "Rh", "Rh", "Rh", "Rh", "Rh", "Rh", "Rh", "Rh", "Rh", "Rh", "Rh", "Rh", "Rh", "Rh", "Rh", "Rh", "Rh", "Rh", "Rh", "Rh", "Rh", "Rh", "Rh", "Rh", "Rh"], "positions_angstrom": [[-4.482, 4.481, 5.66], [-4.482, 7.469, 5.66], [-4.482, 10.456, 5.66], [-1.494, 4.481, 5.66], [-1.494, 7.469, 5.66], [-1.494, 10.456, 5.66], [-7.469, 4.481, 5.66], [1.494, 4.481, 5.66], [1.494, 7.469, 5.66], [-1.494, 1.493, 5.66], [-5.976, 5.975, 5.5], [-5.976, 8.963, 5.5], [2.987, 8.963, 5.5], [-2.988, 5.975, 5.5], [-2.988, 8.963, 5.5], [-5.976, 2.987, 5.5], [-0.0, 2.987, 5.5], [-0.0, 5.975, 5.5], [-0.0, 8.963, 5.5], [-2.988, 2.987, 5.5], [-5.975, 2.988, 7.657], [-5.975, 5.975, 7.657], [-5.975, 8.963, 7.657], [-2.988, 2.988, 7.657], [-2.988, 5.975, 7.657], [-2.988, 8.963, 7.657], [0.0, 0.0, 7.657], [-0.0, 2.988, 7.657], [-0.0, 5.975, 7.657], [-0.0, 8.963, 7.657], [-4.482, 4.481, 7.657], [-4.482, 7.469, 7.657], [-4.482, 10.457, 7.657], [-1.494, 4.481, 7.657], [-1.494, 7.469, 7.657], [-4.482, 1.494, 7.657], [-7.469, 4.481, 7.657], [1.494, 4.481, 7.657], [1.494, 7.469, 7.657], [-1.494, 1.494, 7.657], [-4.482, 4.478, 9.76], [-4.482, 7.471, 9.753], [-4.479, 10.463, 9.761], [-1.49, 4.488, 9.756], [-1.487, 7.468, 9.754], [-4.486, 1.497, 9.761], [-7.463, 4.482, 9.76], [1.488, 4.486, 9.756], [1.492, 7.464, 9.754], [-1.494, 1.495, 9.753], [-5.971, 5.968, 9.822], [-5.97, 8.967, 9.814], [0.01, 0.002, 9.821], [-2.987, 5.972, 9.814], [-2.986, 8.971, 9.822], [-5.972, 2.989, 9.845], [0.006, 2.986, 9.814], [0.003, 5.976, 9.811], [-0.001, 8.966, 9.813], [-2.992, 2.988, 9.822], [-5.979, 2.989, 12.042], [-5.984, 6.003, 11.998], [-6.002, 8.934, 11.998], [-2.963, 3.002, 12.003], [-2.956, 6.009, 11.985], [-2.971, 8.938, 11.999], [2.961, 8.952, 11.994], [-0.031, 3.02, 11.991], [0.004, 5.978, 12.142], [0.034, 8.937, 11.989], [-4.47, 4.488, 11.927], [-4.479, 7.471, 11.835], [-4.488, 10.455, 11.921], [-1.489, 4.486, 11.795], [-1.488, 7.469, 11.798], [-1.487, 10.45, 11.922], [-7.471, 4.492, 11.924], [1.493, 4.486, 11.794], [1.495, 7.468, 11.794], [-1.493, 1.495, 11.834], [-2.97, 11.983, 14.454], [-4.574, 13.989, 13.987], [2.282, 9.423, 14.374], [0.742, 11.544, 14.372], [-0.956, 13.578, 13.992], [-2.544, 15.688, 14.37], [-4.127, 17.776, 14.347], [2.826, 13.133, 14.342], [1.17, 15.147, 14.337], [-0.421, 17.23, 14.376], [-4.984, 10.378, 13.985], [3.182, 16.8, 14.347], [-1.375, 9.964, 13.986], [-3.195, 10.13, 16.218], [-4.824, 12.201, 16.219], [2.09, 7.611, 16.197], [0.442, 9.695, 16.239], [-1.122, 11.758, 16.222], [-2.752, 13.832, 16.223], [-4.356, 15.88, 16.193], [2.573, 11.278, 16.243], [0.927, 13.363, 16.189], [-0.689, 15.396, 16.239], [-2.272, 17.526, 16.242], [3.0, 14.968, 16.298], [1.395, 17.042, 16.195], [-2.974, 11.98, 18.161], [-4.582, 14.048, 18.161], [2.312, 9.452, 18.161], [0.704, 11.52, 18.161], [-0.905, 13.588, 18.161], [-2.514, 15.657, 18.161], [-4.123, 17.725, 18.161], [2.772, 13.129, 18.161], [1.163, 15.197, 18.161], [-0.446, 17.265, 18.161], [-5.042, 10.371, 18.161], [3.232, 16.806, 18.161], [-1.365, 9.911, 18.161], [-3.203, 10.141, 20.055], [-4.812, 12.21, 20.055], [2.082, 7.613, 20.055], [0.474, 9.682, 20.055], [-1.135, 11.75, 20.055], [-2.744, 13.818, 20.055], [-4.352, 15.886, 20.055], [2.542, 11.29, 20.055], [0.933, 13.358, 20.055], [-0.675, 15.427, 20.055], [-2.284, 17.495, 20.055], [3.002, 14.967, 20.055], [1.393, 17.036, 20.055]]}, "structure_relaxed_by_DFT": {"cell_angstrom": [[2.988, 8.963, 0.0], [-8.963, 2.988, 0.0], [0.0, 0.0, 25.555]], "elements": ["Ti", "Ti", "Ti", "Ti", "Ti", "Ti", "Ti", "Ti", "Ti", "Ti", "N", "N", "N", "N", "N", "N", "N", "N", "N", "N", "Ti", "Ti", "Ti", "Ti", "Ti", "Ti", "Ti", "Ti", "Ti", "Ti", "N", "N", "N", "N", "N", "N", "N", "N", "N", "N", "Ti", "Ti", "Ti", "Ti", "Ti", "Ti", "Ti", "Ti", "Ti", "Ti", "N", "N", "N", "N", "N", "N", "N", "N", "N", "N", "Ti", "Ti", "Ti", "Ti", "Ti", "Ti", "Ti", "Ti", "Ti", "Ti", "N", "N", "N", "N", "N", "N", "N", "N", "N", "N", "Rh", "Rh", "Rh", "Rh", "Rh", "Rh", "Rh", "Rh", "Rh", "Rh", "Rh", "Rh", "Rh", "Rh", "Rh", "Rh", "Rh", "Rh", "Rh", "Rh", "Rh", "Rh", "Rh", "Rh", "Rh", "Rh", "Rh", "Rh", "Rh", "Rh", "Rh", "Rh", "Rh", "Rh", "Rh", "Rh", "Rh", "Rh", "Rh", "Rh", "Rh", "Rh", "Rh", "Rh", "Rh", "Rh", "Rh", "Rh", "Rh", "Rh", "Rh", "Rh"], "positions_angstrom": [[-4.482, 4.481, 5.66], [-4.482, 7.469, 5.66], [-4.482, 10.456, 5.66], [-1.494, 4.481, 5.66], [-1.494, 7.469, 5.66], [-1.494, 10.456, 5.66], [-7.469, 4.481, 5.66], [1.494, 4.481, 5.66], [1.494, 7.469, 5.66], [-1.494, 1.493, 5.66], [-5.976, 5.975, 5.5], [-5.976, 8.963, 5.5], [2.987, 8.963, 5.5], [-2.988, 5.975, 5.5], [-2.988, 8.963, 5.5], [-5.976, 2.987, 5.5], [-0.0, 2.987, 5.5], [-0.0, 5.975, 5.5], [-0.0, 8.963, 5.5], [-2.988, 2.987, 5.5], [-5.975, 2.988, 7.657], [-5.975, 5.975, 7.657], [-5.975, 8.963, 7.657], [-2.988, 2.988, 7.657], [-2.988, 5.975, 7.657], [-2.988, 8.963, 7.657], [0.0, 0.0, 7.657], [0.0, 2.988, 7.657], [0.0, 5.975, 7.657], [0.0, 8.963, 7.657], [-4.482, 4.481, 7.657], [-4.482, 7.469, 7.657], [-4.482, 10.457, 7.657], [-1.494, 4.481, 7.657], [-1.494, 7.469, 7.657], [-4.482, 1.494, 7.657], [-7.469, 4.481, 7.657], [1.494, 4.481, 7.657], [1.494, 7.469, 7.657], [-1.494, 1.494, 7.657], [-4.472, 4.478, 9.768], [-4.482, 7.47, 9.767], [-4.49, 10.462, 9.768], [-1.485, 4.494, 9.767], [-1.482, 7.461, 9.767], [-4.486, 1.486, 9.768], [-7.465, 4.492, 9.768], [1.482, 4.491, 9.768], [1.486, 7.458, 9.767], [-1.494, 1.495, 9.767], [-5.972, 5.973, 9.815], [-5.972, 8.964, 9.806], [0.003, 0.004, 9.814], [-2.991, 5.976, 9.807], [-2.99, 8.967, 9.814], [-5.975, 2.989, 9.83], [0.001, 2.985, 9.807], [-0.0, 5.976, 9.785], [-0.001, 8.967, 9.806], [-2.991, 2.986, 9.814], [-5.977, 2.988, 12.036], [-5.983, 6.0, 12.016], [-6.018, 8.942, 12.038], [-2.965, 2.997, 12.018], [-2.942, 5.999, 12.034], [-2.978, 8.941, 12.017], [2.963, 8.956, 12.016], [-0.023, 3.034, 12.038], [0.002, 5.977, 12.223], [0.022, 8.921, 12.035], [-4.478, 4.49, 11.902], [-4.481, 7.471, 11.81], [-4.484, 10.45, 11.899], [-1.493, 4.498, 11.746], [-1.478, 7.471, 11.748], [-1.486, 10.456, 11.899], [-7.477, 4.487, 11.902], [1.48, 4.484, 11.745], [1.494, 7.456, 11.746], [-1.494, 1.496, 11.809], [-2.979, 11.968, 14.462], [-4.572, 13.999, 13.944], [2.282, 9.418, 14.366], [0.724, 11.525, 14.368], [-0.946, 13.555, 13.945], [-2.54, 15.67, 14.362], [-4.14, 17.746, 14.353], [2.799, 13.128, 14.349], [1.168, 15.152, 14.346], [-0.433, 17.228, 14.371], [-5.012, 10.373, 13.941], [3.192, 16.782, 14.351], [-1.389, 9.933, 13.942], [-3.205, 10.121, 16.213], [-4.827, 12.194, 16.213], [2.086, 7.606, 16.207], [0.432, 9.686, 16.229], [-1.132, 11.742, 16.214], [-2.753, 13.816, 16.213], [-4.354, 15.865, 16.204], [2.572, 11.261, 16.23], [0.918, 13.343, 16.203], [-0.699, 15.38, 16.23], [-2.274, 17.52, 16.229], [2.995, 14.956, 16.279], [1.383, 17.034, 16.206], [-2.979, 11.969, 18.155], [-4.588, 14.037, 18.155], [2.307, 9.441, 18.155], [0.698, 11.509, 18.155], [-0.911, 13.577, 18.155], [-2.52, 15.646, 18.155], [-4.128, 17.714, 18.155], [2.766, 13.118, 18.155], [1.158, 15.186, 18.155], [-0.451, 17.254, 18.155], [-5.047, 10.36, 18.155], [3.226, 16.795, 18.155], [-1.37, 9.9, 18.155], [-3.209, 10.13, 20.049], [-4.818, 12.198, 20.049], [2.077, 7.602, 20.049], [0.468, 9.67, 20.049], [-1.14, 11.739, 20.049], [-2.749, 13.807, 20.049], [-4.358, 15.876, 20.049], [2.536, 11.279, 20.049], [0.928, 13.348, 20.049], [-0.681, 15.416, 20.049], [-2.29, 17.484, 20.049], [2.996, 14.956, 20.049], [1.388, 17.025, 20.049]]}, "notes_on_the_results": {"warnings": ["The ceramic's top, from which the height is taken, is at its highest Ti, and 0.30 Å above the bare face's. Of the atoms in its outer 1 Å, 10 of 10 Ti have risen by 0.25 to 0.45 Å and 6 of 10 N have sunk by 0.12 to 0.18 Å. The rest have kept their heights within 0.1 Å."]}, "run_times": ["search of a film's placings with PET-MAD (132 atoms): 78 s on 16 vCPUs (AMD EPYC).", "r²SCAN+rVV10 relaxation of a slab, 5 runs (52 to 132 atoms): 25 to 1,170 s each on 16 vCPUs (AMD EPYC, Intel Xeon)."]}